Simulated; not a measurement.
{"formula": "Ca2Sn2S5", "space_group": "Cmc2_1", "property": "phonon spectrum", "method": {"name": "harmonic phonons by finite displacements in r²SCAN+rVV10", "program": "Our DFT code for the forces and phonopy 4.13 for the interpolation, with our own scripts for the force constants and sums", "known_error": "In our tests of r²SCAN, 11 of 136 crystals with a measured structure had an imaginary mode, and in 7 crystals whose lowest mode was at 20i to 73i cm⁻¹, VASP's lay within 9 cm⁻¹ of it."}, "notes": ["The force constants are from frozen waves at 6 distinct wavevectors, on a superlattice that is at least 7 Å across.", "The LO–TO splitting is from Born charges and ε∞ found by perturbation theory in our DFT code with r²SCAN.", "The optical frequencies at Γ are without the shift of the longitudinal modes.", "The zone's boundary is listed only where a wave doubles the cell.", "The dispersion's lines are in the reciprocal axes of the conventional cell, and run from Γ up to the wave that doubles the primitive cell. A point with * is interpolated, which is least sure for the lowest branches, and can make a real mode imaginary. At ζ = 0 the longitudinal modes have their shift for that direction. On a superlattice under 10 Å across, a low mode with * can be off by half or more, as one was in our test of HfVGe.", "A negative frequency is an imaginary one.", "Wavevectors q are in the reciprocal axes of the conventional cell. After ≡ comes the shortest equivalent one.", "The values leave out spin–orbit coupling.", "The remaining notes are on the crystal's structure and ground state.", "The gap in r²SCAN+rVV10 is typically 20 to 30% too narrow, by our tests."], "caution": "Some of these results are doubtful; see the notes after them.", "structure": {"cell": {"a": 3.849, "b": 19.276, "c": 12.199}, "sites": [["Ca", "4a", 0, 0.1315, 0], ["Ca", "4a", 0, 0.1472, 0.3305], ["Sn", "4a", 0, 0.2021, 0.6144], ["Sn", "4a", 0, 0.4741, 0.2545], ["S", "4a", 0, 0.0064, 0.6316], ["S", "4a", 0, 0.2749, 0.9646], ["S", "4a", 0, 0.3326, 0.6599], ["S", "4a", 0, 0.3604, 0.3294], ["S", "4a", 0, 0.4493, 0.9035]], "relaxed_in": "r²SCAN+rVV10", "starting_structure": "a calculated one from the Open Quantum Materials Database"}, "values": {"has_imaginary_modes": true, "most_imaginary_frequency_cm-1": -19, "most_imaginary_at": "q = (1, 0, 0) ≡ (0, 1, 0)", "highest_frequency_cm-1": 405, "optical_frequencies_at_gamma_cm-1": [34, 45, 53, 54, 55, 55, 56, 58, 64, 80, 85, 86, 92, 94, 110, 120, 121, 124, 149, 153, 153, 158, 166, 172, 174, 177, 194, 200, 205, 208, 217, 219, 228, 229, 233, 234, 234, 242, 260, 264, 286, 288, 290, 290, 291, 316, 317, 366, 367, 387, 400], "highest_longitudinal_frequency_at_gamma_cm-1": 405, "frequencies_at_zone_boundary_cm-1": {"q = (1, 0, 0) ≡ (0, 1, 0)": [-19, 9, 27, 32, 35, 49, 54, 55, 55, 56, 61, 76, 78, 82, 91, 94, 107, 109, 110, 121, 124, 146, 154, 155, 167, 167, 176, 177, 178, 187, 203, 203, 210, 219, 225, 228, 228, 232, 235, 240, 242, 267, 274, 281, 290, 291, 295, 299, 317, 318, 368, 374, 388, 404], "q = (0, 0, 1/2)": [21, 21, 37, 37, 46, 46, 54, 54, 56, 56, 73, 73, 74, 74, 84, 84, 102, 102, 110, 110, 140, 140, 155, 155, 166, 166, 179, 179, 183, 183, 198, 198, 213, 213, 228, 228, 229, 229, 237, 237, 262, 262, 280, 280, 291, 291, 296, 296, 318, 318, 367, 367, 399, 399], "q = (1, 0, 1/2) ≡ (0, 1, 1/2)": [26, 26, 38, 38, 40, 40, 51, 51, 62, 62, 71, 71, 77, 77, 88, 88, 102, 102, 108, 108, 141, 141, 154, 154, 165, 165, 185, 185, 191, 191, 198, 198, 203, 203, 229, 229, 232, 232, 235, 235, 265, 265, 270, 270, 291, 291, 297, 297, 319, 319, 369, 369, 398, 398], "q = (1/2, 1/2, 0)": [53, 58, 63, 65, 71, 77, 77, 81, 82, 84, 86, 90, 107, 111, 127, 128, 130, 135, 135, 144, 146, 149, 157, 157, 162, 179, 195, 200, 201, 202, 210, 214, 220, 222, 228, 230, 237, 242, 246, 246, 252, 255, 266, 267, 276, 277, 299, 300, 324, 327, 352, 352, 380, 383], "q = (1/2, 1/2, 1/2)": [56, 56, 62, 62, 77, 77, 79, 79, 82, 82, 86, 86, 108, 108, 127, 127, 133, 133, 142, 142, 147, 147, 158, 158, 167, 167, 188, 188, 210, 210, 215, 215, 222, 222, 229, 229, 240, 240, 245, 245, 252, 252, 267, 267, 276, 276, 299, 299, 326, 326, 352, 352, 381, 381]}, "dispersion_cm-1": {"(ζ, 0, 0)": {"ζ = 0": [0, 0, 0, 34, 45, 53, 54, 55, 55, 56, 58, 64, 80, 85, 89, 92, 95, 110, 120, 121, 124, 149, 153, 153, 158, 166, 172, 174, 186, 194, 205, 205, 208, 217, 219, 229, 233, 233, 234, 242, 260, 264, 267, 286, 288, 290, 291, 316, 317, 331, 366, 367, 387, 400], "ζ = 1/2*": [52, 58, 65, 66, 70, 75, 80, 80, 81, 84, 86, 90, 108, 110, 127, 127, 131, 135, 136, 144, 147, 149, 157, 157, 161, 179, 196, 201, 201, 201, 212, 212, 221, 221, 229, 230, 236, 243, 246, 246, 253, 254, 266, 267, 276, 277, 299, 300, 324, 327, 352, 352, 379, 383], "ζ = 1": [-19, 9, 27, 32, 35, 49, 54, 55, 55, 56, 61, 76, 78, 82, 91, 94, 107, 109, 110, 121, 124, 146, 154, 155, 167, 167, 176, 177, 178, 187, 203, 203, 210, 219, 225, 228, 228, 232, 235, 240, 242, 267, 274, 281, 290, 291, 295, 299, 317, 318, 368, 374, 388, 404]}, "(0, ζ, 0)": {"ζ = 0": [0, 0, 0, 34, 45, 53, 54, 55, 56, 57, 58, 64, 81, 85, 86, 92, 94, 110, 120, 124, 135, 149, 153, 153, 158, 166, 172, 174, 177, 199, 200, 205, 209, 219, 222, 228, 229, 233, 234, 242, 244, 260, 281, 288, 288, 290, 291, 301, 316, 319, 367, 375, 387, 405], "ζ = 1/2*": [-10, 15, 18, 34, 38, 45, 47, 54, 56, 60, 67, 71, 77, 85, 92, 94, 96, 110, 114, 123, 128, 148, 153, 156, 165, 166, 170, 175, 178, 195, 201, 205, 209, 219, 224, 228, 229, 233, 234, 241, 243, 263, 280, 282, 290, 291, 292, 300, 316, 318, 367, 374, 388, 405], "ζ = 1": [-19, 9, 27, 32, 35, 49, 54, 55, 55, 56, 61, 76, 78, 82, 91, 94, 107, 109, 110, 121, 124, 146, 154, 155, 167, 167, 176, 177, 178, 187, 203, 203, 210, 219, 225, 228, 228, 232, 235, 240, 242, 267, 274, 281, 290, 291, 295, 299, 317, 318, 368, 374, 388, 404]}, "(0, 0, ζ)": {"ζ = 0": [0, 0, 0, 34, 45, 53, 54, 55, 55, 56, 60, 64, 80, 85, 86, 92, 94, 110, 120, 121, 124, 149, 153, 154, 163, 166, 172, 174, 177, 194, 200, 205, 208, 217, 219, 228, 229, 233, 234, 242, 260, 264, 277, 286, 290, 290, 291, 299, 317, 319, 366, 368, 396, 400], "ζ = 1/4*": [9, 20, 27, 31, 46, 48, 52, 55, 56, 59, 65, 67, 78, 82, 85, 88, 97, 107, 113, 116, 132, 147, 154, 155, 165, 169, 169, 178, 182, 189, 198, 203, 209, 217, 221, 229, 229, 232, 234, 240, 260, 263, 278, 283, 290, 291, 292, 298, 317, 319, 366, 368, 397, 400], "ζ = 1/2": [21, 21, 37, 37, 46, 46, 54, 54, 56, 56, 73, 73, 74, 74, 84, 84, 102, 102, 110, 110, 140, 140, 155, 155, 166, 166, 179, 179, 183, 183, 198, 198, 213, 213, 228, 228, 229, 229, 237, 237, 262, 262, 280, 280, 291, 291, 296, 296, 318, 318, 367, 367, 399, 399]}}, "density_of_states": {"bin_width_cm-1": 25, "percent_of_modes": [1, 5, 10, 9, 6, 10, 7, 6, 11, 11, 6, 5, 5, 1, 4, 3, 0], "percent_imaginary": 0.2}, "mean_frequency_cm-1": null, "zero_point_energy_meV_per_atom": null, "vibrational_entropy_J_per_K_mol_atoms": null, "isochoric_heat_capacity_J_per_K_mol_atoms": null}, "ground_state": {"method": "r²SCAN+rVV10", "program": "our DFT code", "energy_above_hull_meV_per_atom": 108, "magnetic_order": "none"}, "notes_on_the_results": {"notes": ["There are imaginary modes at 1 of the 6 wavevectors that were calculated. The lowest calculated mode is 19i cm⁻¹ at the zone-boundary point q = (1, 0, 0) ≡ (0, 1, 0). It has 48% of its kinetic energy on Sn, 33% on S and 20% on Ca. So the crystal would probably distort at 0 K, unless zero-point motion prevents it. Heat can make such a structure stable, which harmonic phonons can't show.", "The sums over the modes don't count as values, since they need every mode to be real. With every imaginary mode, which is 0.2% of all, taken as a real one of the same size, the sums over the zone give a mean frequency of 185 cm⁻¹, a zero-point energy of 34.3 meV per atom, and at 298 K an entropy of 33.4 and a heat capacity of 23.0 J/(K·mol of atoms). The lowest gap in the spectrum runs from 331 to 352 cm⁻¹."]}, "run_times": {"this_property": ["Our DFT code, r²SCAN+rVV10 single point, 145 runs: from 15 s (18 atoms, 80 k-points) to 1.9 min (36 atoms, 40 k-points) on 16 vCPUs, summing to 2.2 h.", "Our DFT code, r²SCAN DFPT permittivity and Born charges with their ground state (18 atoms, 81 k-points, further k-points of its own for the field's response): 78 s on 16 vCPUs (Intel Xeon).", "phonopy, phonon spectrum and thermal properties from given force constants (18 atoms): 7 s on 4 vCPUs (Intel Xeon).", "phonopy, phonon density of states from given force constants (18 atoms): 3 s on 4 vCPUs (Intel Xeon).", "phonopy, phonon dispersion from given force constants (18 atoms): 2 s on 4 vCPUs (Intel Xeon).", "Together these used 35 vCPU-hours."]}}